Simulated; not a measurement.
{"material": "amorphous Ga₀.₉Hf₀.₁O₁.₅₅ on 4H-SiC", "family": "amorphous insulators on GaN and silicon carbide", "design": {"channel": "4H-SiC", "host": "Ga", "guest": "Hf", "share": 0.1, "nitrogen": 0}, "what": "band alignment of amorphous Ga₀.₉Hf₀.₁O₁.₅₅ on 4H-SiC(0001)", "method": "The line-up is the mean of 10 stacks in r²SCAN, and the insulator's edges are the median of 6 vibrating cells in dielectric-dependent PBE0. All were quenched with the learned potential PET-MAD. The channel's edges are HSE06's, with spin–orbit coupling. The code is our DFT code, but for the channel's lattice and spin–orbit shift and the permittivity, which are VASP's. The interfaces are abrupt, with no interlayer. A stack has a gap if r²SCAN gives it over 0.3 eV at its one k-point. The others are averaged in, and the barriers are unsound if they are the majority. The optical permittivity is from r²SCAN in VASP.", "check_against_measurements": {"summary": "Barriers for holes were compared with 18 photoemission values from three groups, mostly of simple oxides on GaN. A change of insulator within one group's values was 0.63 eV off, against 1.03 eV for predicting no change, but among the metal oxides alone it was hardly better than predicting no change. Barriers for electrons failed the same check (1.6 eV off, no better than no change), and oxynitrides, the interface's own dipole and the other properties are unchecked.", "properties": {"barrier for holes": {"bar": "missed, with an error in a change of 0.63 eV, where 0.5 was allowed and predicting no change gives 1.03", "least_change_taken_as_resolved": "0.65 eV"}}, "failed": {"barrier for electrons": "an error in a change of 1.63 eV, against a bar of 0.50 and 1.60 for predicting no change"}}, "known_limit": "Against 12 measured cases on GaN and SiC, ten of this method's conduction edges were within about 0.8 eV, as often high as low. MgO's was about 3 eV too low, and that of an oxide of Al and Ti 1.5 eV too high. So a change in the barrier for electrons between insulators was no better than predicting none.", "caveats": ["By our own rule, a cell is partly crystallised if its cations' strongest Bragg peak is over half a perfect crystal's. Glassy ones have 0.15 to 0.4 of it, and some lie between.", "The hybrid's gaps of these glasses can miss those of real films by about 2 eV either way. Silica's is 9.9 eV against a measured 8.9 (Afanas'ev and Stesmans, 2000), and MgO's barriers on GaN are 2.3 eV for holes and 0.1 for electrons, against a measured 1.2 and 2.8 (Supardan and colleagues, 2019)."], "percent_of_stacks_with_a_gap": 100.0, "channel_gap_ev": 3.137, "values": {"electron_barrier_ev": -0.921, "hole_barrier_ev": 2.656, "insulator_gap_ev": 4.871, "density_g_cm3": 5.548, "optical_permittivity": 3.504}, "standard_errors_of_sampling": {"electron_barrier_ev": 0.125, "hole_barrier_ev": 0.125, "insulator_gap_ev": 0.115, "density_g_cm3": 0.058, "optical_permittivity": 0.046}, "partly_crystallised_but_counted_with_the_rest": {"stacks": "0 of 10", "cells_of_the_glass": "0 of 6"}, "definitions": "The barrier for holes is the channel's valence edge less the insulator's, and that for electrons is the insulator's conduction edge less the channel's. By our own rule, the glass's valence edge passes over one filled level for every 20 anions, which in oxides usually puts it 0.2 to 0.7 eV under the highest, and with nitrogen can put it further. Its conduction edge passes over up to as many empty levels that are spread over fewer than ten atoms.", "run_times": ["r²SCAN and HSE06 on the channel's crystal in our DFT code (8 atoms): 8 s on 16 vCPUs (Intel Xeon).", "melt, quench and vibrations of the glass with PET-MAD, 6 runs (120 atoms): 2,593 to 2,874 s each on 4 vCPUs (AMD EPYC).", "r²SCAN relaxation of the glass in our DFT code, 6 runs (120 atoms): 208 to 909 s each on 16 vCPUs (AMD EPYC, Intel Xeon).", "levels of the glass in our DFT code, once with HSE06 and twice with dielectric-dependent PBE0, 6 runs (120 atoms): 415 to 1,217 s each on 16 vCPUs (AMD EPYC, Intel Xeon).", "melt and quench of the insulator on the channel with PET-MAD, 10 runs (292 atoms): 1,308 to 3,295 s each on 16 vCPUs (AMD EPYC).", "r²SCAN relaxation of the stack in our DFT code, 10 runs (388 atoms): 197 to 800 s each on 16 vCPUs (AMD EPYC, Intel Xeon)."]}